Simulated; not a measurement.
{"formula": "NaGaCl3", "space_group": "P2_1/c", "property": "orbital make-up of the electronic states", "method": {"name": "r²SCAN+rVV10, with Löwdin's projections of the states", "program": "our DFT code", "known_error": "In our tests on 61 crystals, our DFT code and VASP agreed within 0.05 eV on a centre and 1 point on a share nine times in ten, but another choice of orbitals often changes a share by 10 to 60% of itself, and typically moves a centre by 0.1 eV, or by 0.3 for an early metal's d and 0.7 for a metal's p."}, "notes": ["Our DFT code projects the states on free atoms' orbitals, made orthogonal by Löwdin's method, and our own script averages over energy, so counts and shares are approximate.", "A shell's centre is the mean energy of the middle 80% of its filled states, over all its element's atoms, and its marks are the means around their 10% and 90% points. Its count includes its share of the bonds, so a formally empty shell has one too.", "Energies are from the valence-band top, and states are counted down to −17 eV. A shell may have gaps between its marks, so its centre is a mean and needn't be a level. Weight in a distant band can pull a mark far out, and the centre too.", "The shares of the highest filled and the lowest empty state are means over any states that are degenerate with them. Those within 0.3 eV can differ, since a flatter band nearby can outweigh that state.", "The rest of the states lies in shells that aren't named, such as most elements' outer s, or in no orbital, as between the atoms. Most metals' empty p shells aren't projected on, so their neighbours' counts and shares take in part of that weight.", "The remaining notes are on the crystal's structure and ground state.", "The gap of a halide in r²SCAN+rVV10 is typically 25 to 35% too narrow, by our tests."], "structure": {"cell": {"a": 7.15, "b": 5.932, "c": 13.219, "beta": 111.38}, "sites": [["Na", "4e", 0.1889, 0.061, 0.1613], ["Ga", "4e", 0.3596, 0.5837, 0.4305], ["Cl", "4e", 0.1401, 0.1541, 0.8151], ["Cl", "4e", 0.1522, 0.7673, 0.4945], ["Cl", "4e", 0.4652, 0.6855, 0.8277]], "relaxed_in": "r²SCAN+rVV10", "starting_structure": "a calculated one from the Open Quantum Materials Database"}, "values": {"filled_shells": {"Ga 4s": {"electrons_per_atom": 1.0, "centre_eV": -6.22, "lower_mark_eV": -14.7, "upper_mark_eV": -0.8}, "Ga 4p": {"electrons_per_atom": 1.6, "centre_eV": null, "lower_mark_eV": null, "upper_mark_eV": -0.5}, "Cl 3p": {"electrons_per_atom": 5.5, "centre_eV": -2.2, "lower_mark_eV": -4.0, "upper_mark_eV": -1.2}}, "shares_within_0.3_eV_of_the_valence_band_top_percent": {"Cl 3p": 59, "Ga 4p": 23, "Ga 4s": 14, "the rest": 4}, "shares_within_0.3_eV_of_the_conduction_band_bottom_percent": {"Ga 4s": 50, "Cl 3p": 30, "Ga 4p": 5, "the rest": 14}, "shares_of_the_highest_filled_state_percent": {"Cl 3p": 61, "Ga 4p": 24, "Ga 4s": 13, "the rest": 2}, "shares_of_the_lowest_empty_state_percent": {"Ga 4s": 50, "Cl 3p": 28, "Ga 4p": 4, "the rest": 17}}, "ground_state": {"method": "r²SCAN+rVV10", "program": "our DFT code", "energy_above_hull_meV_per_atom": 17, "magnetic_order": "none"}, "notes_on_the_results": {"notes": ["Part of Ga 4p lies far down, among the s bands, which pull its lower mark down to −15.0 eV, and can pull its centre too, which comes out at −5.45 eV, so neither is given as a value.", "The remaining notes are on the crystal's structure and ground state.", "The crystal lies 17 meV per atom above another structure of this formula, one built by analogy with a form of LiGaBr₃, in space group P2_1/m."]}, "run_times": {"this_property": ["Our DFT code, r²SCAN+rVV10 single point with density of states (20 atoms, 60 k-points, 400-point k-mesh for the density of states): 1.7 min on 16 vCPUs (Intel Xeon)."]}}